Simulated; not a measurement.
{"formula": "SrGa2Al2", "space_group": "I4/mmm", "property": "optical response and colour of a metal", "method": {"name": "r²SCAN", "program": "dft", "known_error": "In our tests on 21 metals, its reflectance near 633 nm missed the measured one by 4 percentage points in the median, but by 19 to 28 in copper, TiN and AuAl₂, and in an earlier test by 38 in VN."}, "notes": ["The spectrum is that of independent particles, without local fields or spin–orbit coupling. The free electrons' damping isn't calculated, but taken as 0.1 eV. The transitions between bands are smeared by 0.1 eV, and their lifetimes, which would smooth peaks and dips, are left out.", "A reflectance is a flat surface's at normal incidence, and the colour is that of its mirror reflection in daylight. They and ε are means over polarisations. The film is free-standing and has that mean ε, and the sunlight is AM1.5G. The sphere is far smaller than the wavelength, and a value for a range is a mean over photon energy. The dip is the lowest clear local minimum from 390 to 750 nm, and its place is only rough.", "The lowest plasmon is taken as the first energy at which ε₁ rises through zero with an ε₂ under 2, or under 5 if that zero is sharp. The strongest peak of energy loss can lie far higher. Over 8 eV ε₁ often grazes zero, so the plasmon can be many eV wide, and another zero could have counted. Its energy hasn't been tested against measurement."], "caution": "The crystal's structure or ground state is in some doubt; see the notes after the results.", "structure": {"cell": {"a": 4.483, "c": 10.816}, "sites": [["Sr", "2a", 0, 0, 0], ["Ga", "4d", 0, 0.5, 0.25], ["Al", "4e", 0, 0, 0.3793]], "relaxed_in": "r²SCAN", "starting_structure": "a calculated one from the Alexandria database"}, "values": {"unscreened_plasma_energy_of_free_electrons_eV": 5.11, "least_unscreened_plasma_energy_over_polarisations_eV": 2.98, "polarisation_of_plasmon_and_onset": "across c", "lowest_plasmon_eV": 12.79, "interband_onset_eV": null, "reflectance_percent": {"450 nm": 60, "550 nm": 58, "633 nm": 59, "650 nm": 60}, "permittivity_at_633_nm": {"ε1": -0.63, "ε2": 24}, "dip_in_reflectance": {"wavelength_nm": 580, "reflectance_percent": 58}, "interband_ε2": {"0.5 eV": 35, "0.75 eV": 19, "1 eV": 24, "1.25 eV": 21, "1.5 eV": 26, "2 eV": 24, "3 eV": 24, "5 eV": 4.3}, "plasmonic_quality_−ε1/ε2_at_633_nm": 0.03, "colour_CIELAB": {"L*": 81, "a*": 1, "b*": -2, "C*": 2}, "sunlight_absorbed_by_an_opaque_piece_percent": 37, "daylight_through_a_10_nm_film_percent": 17, "width_of_hyperbolic_range_eV": 0.1, "absorption_of_a_small_sphere_in_water_um2_per_um3": {"400 to 700 nm": 10, "700 to 1350 nm": 4.1}, "mean_interband_ε2_from_800_to_2500_nm": 23}, "ground_state": {"method": "r²SCAN", "program": "dft", "energy_above_hull_meV_per_atom": 68, "magnetic_order": "none"}, "notes_on_the_results": {"notes": ["The free electrons' plasma energy is 5.11 eV (5.9 across c and 3.0 along c). The plasmon is given for light polarised across c, where the crystal conducts best. With the transitions between bands, the lowest plasmon lies at 12.79 eV, where that polarisation's ε₁ rises through zero and ε₂, with the free electrons' part, is 0.13.", "Up to 8 eV, the mean ε₂ of the transitions between bands has a local peak of 28 at 1.7 eV. For light polarised across c, the ε₂ of the transitions between bands is already over 1 at 0.3 eV, the lowest energy that is looked at, so no onset is given. A clear window, in which it stays under 1 just above the plasmon, is looked for only where the plasmon lies under 5 eV.", "At 633 nm, by axis, ε is −6.1 + 23i across c and 10 + 27i along c. Depending on the polarisation, it reflects 61% across c and 55% along c, a contrast of 7 points by the unrounded values.", "The absorption of a small sphere of it in water has no strong, clear peak between 0.5 and 5 eV, but rises to 98 μm² per μm³ by 5 eV. The sphere's plasmon needs ε₁ near −3.5 and a small ε₂.", "From 0.76 eV to 0.86 eV the crystal is hyperbolic: ε₁ is negative for one polarisation and positive for another, and in both larger in size than ε₂. The loss matters least at 0.79 eV, where ε is −45 + 32i across c and 11 + 8.3i along c. Its lower end is set by the positive ε₁, and just beyond it ε is 8.8 + 9.0i along c. Its upper end is set by the negative ε₁, and just beyond it ε is −32 + 33i across c.", "The remaining notes are on the crystal's structure and ground state.", "The crystal lies 68 meV per atom above another structure of this formula, one from the Materials Project in space group I4/mmm too but with its atoms arranged differently."]}, "run_times": {"this_property": ["r²SCAN single point with independent-particle optics (5 atoms, 576 k-points, 59 bands, k·p interpolation between the k-points): 34 s on 4 vCPUs (AMD EPYC)."]}}